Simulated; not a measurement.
{"formula": "Ti5As3", "space_group": "P6_3/mcm", "property": "a calculation that gave no result", "of": {"calculation": "magnetocrystalline anisotropy", "settings": {"functional": "r2SCAN", "self-consistent": false}}, "method": {"name": "magnetocrystalline anisotropy, for the crystal as relaxed in r²SCAN", "program": "dft"}, "caution": "The crystal's structure or ground state is in some doubt; see the notes after the results.", "structure": {"cell": {"a": 7.53, "c": 5.168}, "sites": [["Ti", "4d", "1/3", "2/3", 0], ["Ti", "6g", 0.2586, 0, 0.25], ["As", "6g", 0.6175, 0, 0.25]], "relaxed_in": "r²SCAN", "starting_structure": "a calculated one from the Materials Project"}, "ground_state": {"method": "r²SCAN", "program": "dft", "energy_above_hull_meV_per_atom": 38, "magnetic_order": "ferromagnetic", "kind_of_order_is_decided_in_this_method": false}, "notes_on_the_results": {"notes": ["The anisotropy is not settled, since the spins' response to spin–orbit coupling could not be solved.", "The remaining notes are on the crystal's structure and ground state.", "Another structure of this formula, one from the Materials Project in space group Pnma, lies 14 meV per atom below the crystal.", "The magnetic order is undecided, since the lowest states are too close to rank with confidence. DFT often gives a metal weak moments that the real one lacks, so this one's may not be real."]}, "run_times": {"this_calculation": ["r²SCAN single point with force-theorem magnetic anisotropy, stopped by an error (16 atoms, 175 k-points, spin-polarised): 58 s on 16 vCPUs (Intel Xeon)."]}}